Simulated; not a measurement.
{"formula": "V6CrGa", "space_group": "Pm-3", "property": "magnetic moments under pressure", "method": {"name": "r²SCAN, from cells of slightly less and more volume with the shape and atoms relaxed, at 0 K", "program": "dft", "known_error": "In our tests of r²SCAN on three strongly magnetic metals, the net moment's fall with pressure was within 12% of the measured one in two of them, but three times too small in YFe₂, and in 29 crystals whose d ln m/d ln V was 1 or more, another meta-GGA found no magnetic order in half, and typically differed by a factor of two in the rest."}, "notes": ["The remaining notes are on the crystal's structure and ground state.", "r²SCAN puts the magnetic metals Cr, Fe and Co too low in energy beside many of their compounds, so one that has been made can seem unstable, most of all where that element is among its competing phases.", "r²SCAN can give a metal moments that are too large, or that the real one lacks, and can choose the wrong order."], "values": {"log_moment_slope_with_log_volume": 5.59, "hydrostatic_bulk_modulus_GPa": 170}, "structure": {"cell": {"a": 4.73}, "sites": [["V", "6f", 0.2429, 0, 0.5], ["Cr", "1a", 0, 0, 0], ["Ga", "1b", 0.5, 0.5, 0.5]], "relaxed_in": "r²SCAN", "starting_structure": "a calculated one from the Open Quantum Materials Database"}, "ground_state": {"method": "r²SCAN", "program": "dft", "energy_above_hull_meV_per_atom": 32, "magnetic_order": "ferrimagnetic"}, "notes_on_the_results": {"notes": ["With 2% less and more volume (steps of 0.02 in ln V), and the shape and atoms relaxed, in the same magnetic order, the pressure changes by +3.58 and −3.24 GPa, which is a bulk modulus of 170 GPa.", "The integral of the spin density's size, which is 0.49 μB per atom, changes by −10.81% when squeezed and by +11.57% when stretched, so d ln m/d ln V is 5.59. The net moment changes by +0.075 and −0.120 μB per formula unit."]}, "run_times": {"this_property": ["r²SCAN relaxation in a fixed cell, 3 runs (8 atoms, 864 k-points, spin-polarised): from 10 s (1 step) to 12 s (3 steps) on 16 vCPUs (AMD EPYC), summing to 34 s."]}}